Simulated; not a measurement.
{"formula": "MgScZr2N4", "space_group": "Imma", "property": "electric field gradients and quadrupole couplings", "method": {"name": "r²SCAN", "program": "dft", "known_error": "In our tests on 74 crystals, 83 quadrupole couplings of various elements lay typically 10% from the measured ones, and within 25% four times in five, though small ones can be far off."}, "notes": ["The gradients are for atoms at rest. Vzz is the tensor's principal value of largest size. A coupling is the size of eQVzz/h, for the isotope's tabulated quadrupole moment Q (Stone, IAEA, INDC(NDS)-0833, 2021). A site's number counts its element's sites in the structure's order."], "caution": "Some of these results are doubtful; see the notes after them.", "values": {"sites": {"Mg": {"Vzz_1e21_V_per_m2": 0.03}, "Sc": {"Vzz_1e21_V_per_m2": 0.29, "asymmetry": 0.13, "Vzz_axis": "along c (towards a neighbouring N)", "isotope": "45Sc", "quadrupole_coupling_size_MHz": 1.57, "highest_NQR_line_MHz": 0.335}, "Zr1": {"Vzz_1e21_V_per_m2": 0.53, "asymmetry": 0.58, "isotope": "91Zr", "quadrupole_coupling_size_MHz": 2.26, "highest_NQR_line_MHz": 0.642}, "Zr2": {"Vzz_1e21_V_per_m2": 0.45, "asymmetry": 0.49, "isotope": "91Zr", "quadrupole_coupling_size_MHz": 1.9, "highest_NQR_line_MHz": 0.547}, "N1": {"Vzz_1e21_V_per_m2": 0.32, "asymmetry": 0.29, "isotope": "14N", "quadrupole_coupling_size_MHz": 0.159, "highest_NQR_line_MHz": 0.131}, "N2": {"Vzz_1e21_V_per_m2": -0.27, "asymmetry": 0.69, "isotope": "14N", "quadrupole_coupling_size_MHz": 0.133, "highest_NQR_line_MHz": 0.123}}}, "structure": {"cell": {"a": 6.386, "b": 6.409, "c": 9.051}, "sites": [["Mg", "4a", 0, 0, 0], ["Sc", "4c", 0.25, 0.25, 0.25], ["Zr", "4b", 0, 0, 0.5], ["Zr", "4d", 0.25, 0.25, 0.75], ["N", "8h", 0, -0.001, 0.2515], ["N", "8i", 0.2451, 0.25, 0.5014]], "relaxed_in": "r²SCAN", "starting_structure": "a calculated one from the Alexandria database"}, "ground_state": {"method": "r²SCAN", "program": "dft", "energy_above_hull_meV_per_atom": 17, "magnetic_order": "none"}, "notes_on_the_results": {"notes": ["Among the atoms of Sc, Vzz lies along 2 different directions.", "At Mg, Zr1, Zr2, N1 and N2, a coarser mesh of k-points may change the gradient by up to a quarter, or by 0.04 × 10²¹ V/m² where it is small.", "At Mg the asymmetry comes out as 0.15, and 25Mg's coupling and highest NQR line as 0.151 and 0.045 MHz. Only Vzz is given as a value, and it shows only that the gradient is near zero, since in a metal so small a one may be mostly the k-mesh's noise."]}, "run_times": {"this_property": ["r²SCAN single point with electric field gradients, 2 runs (16 atoms): 9 s (8×8×8 k-mesh) and 18 s (10×10×10 k-mesh) on 16 vCPUs."]}}